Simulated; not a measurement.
{"formula": "SrTiO3", "space_group": "I4/mcm", "property": "Seebeck coefficient against doping and temperature", "of": {"carriers": "electrons"}, "method": {"name": "Boltzmann equation at a constant relaxation time, on r²SCAN's bands with spin–orbit coupling", "program": "The DFT code and BoltzTraP2 26.3.1"}, "notes": ["BoltzTraP2 interpolated the bands from 220 k-points that symmetry leaves distinct, and misses further points near the edges by about 1 meV.", "Each mass is that of one parabolic band with as many electrons and the same conductivity or Seebeck coefficient.", "The values without an axis are for grains of all orientations side by side.", "While one sign of carrier conducts, the coefficient depends on how the relaxation time changes with energy, and not on its length. The second set of values has scattering in proportion to the density of states, which in doped crystals missed measurements by more, nearly always falling short, and sometimes had the wrong sign.", "Doping only moves the Fermi level in the static crystal's bands, which is crude at 10²¹ per cm³. Phonon drag and polarons are left out, and whether the crystal can be so doped or so heated isn't calculated.", "The remaining notes are on the crystal's structure and ground state.", "The gap in r²SCAN is typically 20 to 30% too narrow, by our tests."], "caution": "Some of these results are doubtful; see the notes after them.", "values": {"net_doping_per_cm3": [1e+18, 1e+19, 1e+20, 1e+21], "seebeck_coefficient_microvolt_per_K": {"300 K": [-612, -414, -227, -83], "600 K": [-712, -514, -318, -139], "900 K": [-762, -563, -366, -177]}, "seebeck_coefficient_with_scattering_by_density_of_states_microvolt_per_K": {"300 K": [-529, -334, -161, -52], "600 K": [-646, -448, -257, -105], "900 K": [-710, -512, -318, -144]}, "seebeck_coefficient_by_axis_microvolt_per_K": {"a": {"300 K": [-616, -419, -230, -84], "600 K": [-714, -516, -320, -140], "900 K": [-763, -565, -368, -178]}, "c": {"300 K": [-604, -407, -221, -82], "600 K": [-708, -510, -314, -137], "900 K": [-759, -560, -363, -175]}}, "conductivity_over_relaxation_time_1e18_per_ohm_m_s": {"300 K": [0.038, 0.38, 3.8, 37], "600 K": [0.037, 0.37, 3.7, 36], "900 K": [0.036, 0.36, 3.6, 34]}, "conductivity_over_relaxation_time_by_axis_1e18_per_ohm_m_s": {"a": {"300 K": [0.036, 0.36, 3.7, 36], "600 K": [0.036, 0.36, 3.6, 35], "900 K": [0.035, 0.35, 3.5, 34]}, "c": {"300 K": [0.043, 0.43, 4.2, 39], "600 K": [0.04, 0.4, 3.9, 37], "900 K": [0.037, 0.37, 3.7, 36]}}, "fermi_level_above_the_conduction_band_bottom_eV": {"300 K": [-0.11, -0.05, 0.02, 0.14], "600 K": [-0.28, -0.16, -0.04, 0.12], "900 K": [-0.48, -0.3, -0.12, 0.09]}, "conductivity_mass_in_electron_masses": {"300 K": [0.73, 0.73, 0.74, 0.76], "600 K": [0.76, 0.76, 0.76, 0.79], "900 K": [0.79, 0.79, 0.79, 0.82]}, "seebeck_mass_in_electron_masses": {"300 K": [2.5, 2.5, 2.6, 2.9], "600 K": [2.7, 2.7, 2.7, 2.7], "900 K": [2.7, 2.7, 2.7, 2.6]}, "highest_power_factor_over_relaxation_time_1e10_W_per_m_K2_s": {"300 K": 27, "600 K": 70, "900 K": 110}, "doping_at_that_power_factor_per_cm3": {"300 K": 6e+20, "600 K": 9e+20, "900 K": 1e+21}, "seebeck_coefficient_at_that_power_factor_microvolt_per_K": {"300 K": -110, "600 K": -147, "900 K": -177}, "gap_of_these_bands_eV": 2.29}, "structure": {"cell": {"a": 5.518, "c": 7.827}, "sites": [["Sr", "4b", 0, 0.5, 0.25], ["Ti", "4c", 0, 0, 0], ["O", "4a", 0, 0, 0.25], ["O", "8h", 0.2333, 0.7333, 0]], "relaxed_in": "r²SCAN", "starting_structure": "a calculated one from the Open Quantum Materials Database"}, "ground_state": {"method": "r²SCAN", "program": "dft", "energy_above_hull_meV_per_atom": 0, "magnetic_order": "none"}, "notes_on_the_results": {"notes": ["The bands have a gap of 2.29 eV, against a gap of 2.31 eV without spin–orbit coupling.", "Within 0.3 eV of their bottom, the conduction bands have minima at Γ (one valley, shared by 2 bands) and at Γ (one valley, 0.03 eV higher).", "The highest power factor is sought among the dopings of 10¹⁷ to 10²¹ per cm³ that give the coefficient the carriers' own sign, and leave the Fermi level within 0.5 eV of the gap. At 900 K it is still rising at one of those limits.", "The remaining notes are on the crystal's structure and ground state.", "The crystal's relaxation began in space group Cmcm with 20 atoms in the primitive cell, and ended within 0.03 Å of the higher symmetry of space group I4/mcm."], "on_the_method": {"known_error": "In our only tests with gaps over 1 eV in r²SCAN, on three oxides and TiCoSb, whose gaps reach 2.2 eV, it fell short of all 14 measured coefficients, typically by a third."}}, "run_times": {"this_property": ["r²SCAN+SOC single point with band energies, 3 runs (10 atoms, 75 k-points): from 10 s (bands at 40 k-points) to 24 s (bands at 115 k-points) on 16 vCPUs (AMD EPYC), summing to 51 s.", "BoltzTraP2, band interpolation and Boltzmann transport (10 atoms, 12 bands, 220 irreducible k-points): 9 s on 4 vCPUs (Intel Xeon).", "BoltzTraP2, band interpolation and search for valleys (10 atoms, 12 bands, 220 irreducible k-points): 4 s on 4 vCPUs (Intel Xeon).", "Together these used 14 vCPU-minutes."]}}